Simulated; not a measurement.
{"formula": "C16H12F3N3O3S", "space_group": "P-1", "property": "Bader charges", "method": {"name": "r²SCAN+rVV10, with Bader's analysis of the density", "program": "our DFT code", "known_error": "In our tests on over 100 crystals, our DFT code's and VASP's mean charges of an element differed by 0.01 e in the median, and by about 0.3 e at most, in perchlorates, where our DFT code's match a calculation with all the electrons."}, "notes": ["Sites are numbered by element in the order of the structure's list, and are given only where an element's atoms differ by 0.05 e or more.", "A Bader charge is not an oxidation state: in a salt it's usually smaller, and in an alloy it also counts how the atoms share the space.", "Our own script averages the atoms' charges, and gives any maximum of the density on a bond between two like atoms of a non-metal or metalloid to those atoms.", "The remaining notes are on the crystal's structure and ground state.", "In a crystal of molecules, the gap in r²SCAN+rVV10 was typically 35 to 45% narrower than by G₀W₀ in our tests."], "structure": {"cell": {"a": 6.333, "b": 10.612, "c": 11.792, "alpha": 75.54, "beta": 89.17, "gamma": 77.34}, "sites": [["C", "2i", 0.0194, 0.3537, 0.4132], ["C", "2i", 0.0034, 0.8507, 0.6322], ["C", "2i", 0.0287, 0.6919, 0.9386], ["C", "2i", 0.0313, 0.1792, 0.0467], ["C", "2i", 0.0264, 0.06, 0.6884], ["C", "2i", 0.1001, 0.7196, 0.6309], ["C", "2i", 0.1182, 0.3547, 0.1159], ["C", "2i", 0.1196, 0.9278, 0.6881], ["C", "2i", 0.1326, 0.1247, 0.7498], ["C", "2i", 0.23, 0.2935, 0.4558], ["C", "2i", 0.2307, 0.0981, 0.0904], ["C", "2i", 0.3114, 0.1611, 0.454], ["C", "2i", 0.3298, 0.0577, 0.808], ["C", "2i", 0.3732, 0.1478, 0.1462], ["C", "2i", 0.4296, 0.6187, 0.3039], ["C", "2i", 0.4143, 0.9278, 0.7997], ["H", "2i", 0.0499, 0.5431, 0.5882], ["H", "2i", 0.0821, 0.8573, 0.9975], ["H", "2i", 0.1268, 0.8921, 0.3588], ["H", "2i", 0.0661, 0.2266, 0.7532], ["H", "2i", 0.0871, 0.4533, 0.1312], ["H", "2i", 0.1872, 0.6294, 0.9681], ["H", "2i", 0.2628, 0.6765, 0.6678], ["H", "2i", 0.2756, -0.0039, 0.083], ["H", "2i", 0.3301, 0.3471, 0.4899], ["H", "2i", 0.4143, 0.1072, 0.8565], ["H", "2i", 0.4236, 0.3125, 0.1899], ["H", "2i", 0.4746, 0.1106, 0.4889], ["O", "2i", 0.231, 0.3899, 0.8226], ["O", "2i", 0.4187, 0.7385, 0.083], ["O", "2i", 0.4926, 0.494, 0.1405], ["N", "2i", 0.1993, 0.0898, 0.4106], ["N", "2i", 0.312, 0.275, 0.1542], ["N", "2i", 0.3112, 0.8638, 0.742], ["S", "2i", 0.4587, 0.3849, 0.8407], ["F", "2i", 0.2254, 0.6026, 0.308], ["F", "2i", 0.4308, 0.7344, 0.3304], ["F", "2i", 0.4526, 0.4799, 0.6119]], "relaxed_in": "r²SCAN+rVV10", "starting_structure": "a measured one from the Crystallography Open Database"}, "values": {"mean_charges_e": {"C": 0.31, "H": 0.14, "O": -1.4, "N": -1.31, "S": 3.53, "F": -0.68}, "charges_of_unlike_sites_e": {"C1": -0.03, "C2": 0.55, "C3": 0.05, "C4": 0.0, "C5": -0.02, "C6": -0.03, "C7": 0.48, "C8": 0.57, "C9": -0.02, "C10": -0.04, "C11": 0.02, "C12": 0.56, "C13": -0.03, "C14": 0.5, "C15": 1.77, "C16": 0.59, "H1": 0.08, "H2": 0.11, "H3": 0.11, "H4": 0.12, "H5": 0.17, "H6": 0.14, "H7": 0.1, "H8": 0.1, "H9": 0.08, "H10": 0.1, "H11": 0.53, "H12": 0.08, "N1": -1.29, "N2": -1.35, "N3": -1.3}, "mean_basin_volumes_Å3": {"C": 9.8, "H": 5.7, "O": 18.2, "N": 14.2, "S": 4.8, "F": 15.0}}, "ground_state": {"method": "r²SCAN+rVV10", "program": "our DFT code", "energy_above_hull_meV_per_atom": 282, "magnetic_order": "none"}, "notes_on_the_results": {"notes": ["The remaining notes are on the crystal's structure and ground state.", "Its volume ends 7% smaller than in the measured structure from which it began. The calculation leaves out thermal and zero-point expansion."]}, "run_times": {"this_property": ["Our DFT code, r²SCAN+rVV10 single point with Bader charges (76 atoms, 60 k-points): 43 s on 16 vCPUs (AMD EPYC)."]}}